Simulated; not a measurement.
{"formula": "Mn3SnCl8", "space_group": "R-3m", "property": "effective masses", "method": {"name": "r²SCAN+U+rVV10 without spin–orbit coupling or phonons, as the bare bands' conductivity masses, averaged over each edge's carriers at 300 K", "program": "The DFT code and BoltzTraP2 26.3.1"}, "notes": ["A carrier's mass is the harmonic mean over directions.", "The distance to the next band is the least at one k-point, among the states within 0.1 eV of the edge.", "The moments are held in their order, which a real crystal may have lost at 300 K. Another order, even of nearly the same energy, can halve or double a heavy mass.", "Values are capped at 50 mₑ. A heavier mass is only rough, and the interpolation's noise can make it far too light.", "These masses can depend strongly on the U, and with the same U two codes differed by a quarter in one of our tests. Real carriers in such a crystal may hop as small polarons, which are left out.", "The remaining notes are on the crystal's structure and ground state.", "In our tests on five chlorides and bromides, the gap in r²SCAN with a U was up to 1.5 eV too narrow.", "r²SCAN+U+rVV10 can choose the wrong magnetic order, or give one to a crystal that really has none."], "caution": "Some of these results are doubtful; see the notes after them.", "structure": {"cell": {"a": 7.689, "c": 17.307}, "sites": [["Mn", "9d", 0.5, 0, 0.5], ["Sn", "3b", 0, 0, 0.5], ["Cl", "6c", 0, 0, 0.2467], ["Cl", "18h", 0.1521, 0.8479, 0.0856]], "relaxed_in": "r²SCAN+U+rVV10 (U = 1.7 eV on Mn)", "starting_structure": "a calculated one from the Alexandria database"}, "values": {"electron_mass_mₑ": 3.5, "electron_masses_by_direction_mₑ": {"in the ab plane": 2.3, "along c": "over 50"}, "electron_density_of_states_mass_mₑ": 7.4, "effective_density_of_conduction_states_at_300_K_per_cm3": 5e+20, "distance_to_the_next_conduction_band_of_its_spin_eV": 0.0, "hole_mass_mₑ": 2.8, "hole_masses_by_direction_mₑ": {"in the ab plane": 2.0, "along c": 13}, "hole_density_of_states_mass_mₑ": 7.9, "effective_density_of_valence_states_at_300_K_per_cm3": 5.6e+20, "distance_to_the_next_valence_band_of_its_spin_eV": 0.06}, "ground_state": {"method": "r²SCAN+U+rVV10", "program": "dft", "energy_above_hull_meV_per_atom": 47, "magnetic_order": "antiferromagnetic", "kind_of_order_is_decided_in_this_method": false}, "notes_on_the_results": {"notes": ["Electrons: 2.32 mₑ in the ab plane and 210 along c, with a harmonic mean of 3.46. Their density-of-states mass, with all bands and valleys, is 7.39 mₑ. Two bands of one spin meet at the edge, to within 5 meV.", "The magnetic cell is twice as large as the crystal's primitive cell. That folds the bands, so the next band can be the same one, brought from another wavevector.", "The remaining notes are on the crystal's structure and ground state.", "The crystal's relaxation began in space group C2/m with 12 atoms in the primitive cell, and ended within 0.03 Å of the higher symmetry of space group R-3m.", "The magnetic order is undecided, since the lowest states are too close to rank with confidence.", "The gap depends on the order: in r²SCAN+U+rVV10 and on the same k-points, another state, with a net moment of 15.0 μB per formula unit, has a gap that is 0.10 eV narrower."], "on_the_method": {"known_error": "We have no test on magnets or on bands as narrow as its electrons', whose masses depend strongly on the functional and the U, and whose real carriers often hop as small polarons."}}, "run_times": {"this_property": ["r²SCAN+U+rVV10 single point with band energies, 6 runs (24 atoms, 72 k-points, spin-polarised): from 8 s (bands at 1 k-point) to 3.2 min (bands at 320 k-points) on 16 vCPUs, summing to 12 min.", "BoltzTraP2, band interpolation and Boltzmann transport (24 atoms, 18 bands, 481 irreducible k-points): 7 s on 4 vCPUs (Intel Xeon).", "Together these used 3.1 vCPU-hours."]}}